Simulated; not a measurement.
{"formula": "Zr5BN4", "space_group": "I4/m", "property": "surface energy and work function", "of": {"face": "(1 1 0)", "termination": "ZrN, with ZrN at 1.05 Å and ZrB at 2.09 Å beneath it as cut"}, "method": {"name": "r²SCAN on a slab", "program": "dft", "known_error": "In our r²SCAN tests, work functions were 0.2 eV too low on average and up to 0.7 (37 faces of 16 crystals), and five elements' mean surface energies within 21% of measurement; compounds' are untested."}, "notes": ["The surface stress is rough: in our test on one face of a metal, it went from 0.8 to 1.9 N/m with the mesh and the thickness.", "The cut breaks 41.5 Zr–Zr (3.27 to 3.30 Å) and 24.9 Zr–N (2.30 to 2.33 Å) bonds per nm², for the two new faces together.", "The slab is bare and stoichiometric. A learned potential (PET-OMat) chose its cut and starting positions, from which r²SCAN relaxed it. A reconstruction may have been missed, and no other thickness was tried."], "values": {"surface_energy_J_per_m2": 2.02, "work_function_eV": 2.25, "tensile_surface_stress_averaged_over_directions_N_per_m": 0.4, "outer_atoms_move_out_from_slab_middle_A": {"Zr": -0.12, "N": -0.09}}, "structure": {"cell": {"a": 7.36, "c": 4.629}, "sites": [["Zr", "2a", 0, 0, 0], ["Zr", "8h", 0.1989, 0.4009, 0], ["B", "2b", 0, 0, 0.5], ["N", "8h", 0.1024, 0.6983, 0]], "relaxed_in": "r²SCAN", "starting_structure": "a calculated one from the Alexandria database", "slab": {"atoms": 30, "thickness_A": 15.6, "surface_cell": {"a": 4.63, "b": 5.7, "gamma": 66.0}}}, "ground_state": {"method": "r²SCAN", "program": "dft", "energy_above_hull_meV_per_atom": 20, "magnetic_order": "none"}, "run_times": {"this_property": ["The learned potential PET-OMat, first guess at the structure, which DFT may not use (10 atoms): 9 s on 4 vCPUs (Intel Xeon).", "The learned potential PET-OMat, screening and relaxations of candidate slabs, 4 runs (at most 112 atoms): from 29 s (1 face) to 3.2 min (14 faces) on 16 vCPUs, summing to 5.0 min.", "r²SCAN relaxation in a fixed cell, 5 runs (cell with vacuum): from 25 s (30 atoms, 64 k-points, 6 steps) to 83 s (60 atoms, 24 k-points, 6 steps) on 16 vCPUs (AMD EPYC), summing to 4.8 min.", "r²SCAN single point, 5 runs: from 29 s (30 atoms, 144 k-points, cell with vacuum) to 99 s (60 atoms, 48 k-points, cell with vacuum) on 16 vCPUs (AMD EPYC), summing to 5.2 min.", "r²SCAN single point, 3 runs (10 atoms): from 62 s (1,680 k-points) to 2.0 min (1,872 k-points) on 4 vCPUs (Intel Xeon), summing to 5.0 min.", "r²SCAN single point (30 atoms, 96 k-points, cell with vacuum): 4 s on one H100 GPU.", "Together these used 4.3 vCPU-hours and 4 s of an H100.", "These runs were for 5 cuts of its faces together."]}}